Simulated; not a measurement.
{"formula": "Na3FeS3", "space_group": "P2_1/c", "property": "magnetic ground state among collinear orders", "method": {"name": "r²SCAN", "program": "dft", "known_error": "On insulators without a U in our tests, it told rightly whether a magnet has a net moment or is an antiferromagnet in 124 of 135, missed measured ordered moments by 0.4 μB on average, and gave an order to 9 of 22 that really have none. Its competing phases and elements may have used one too. Put on one zero, their energies agreed within 0.13 meV per atom in nine of ten, but about one magnetic run in fifty ended in another state."}, "notes": ["The moments are spins alone, and a site's is that within a sphere whose radius is about 0.4 of its atom's shortest bond.", "A label such as S1 counts that element's sites, in the structure's order."], "caution": "Some of these results are doubtful; see the notes after them.", "structure": {"cell": {"a": 7.116, "b": 6.855, "c": 14.441, "beta": 119.91}, "sites": [["Na", "4e", 0.0563, 0.018, 0.2829], ["Na", "4e", 0.2732, 0.5127, 0.614], ["Na", "4e", 0.3061, 0.0129, 0.596], ["Fe", "4e", 0.3445, 0.6315, 0.4227], ["S", "4e", 0.0544, 0.7486, 0.4263], ["S", "4e", 0.3455, 0.7296, 0.2748], ["S", "4e", 0.3438, 0.2015, 0.9271]], "relaxed_in": "r²SCAN", "starting_structure": "a calculated one from the Materials Project"}, "values": {"magnetic_order": "antiferromagnetic", "kind_of_order_is_decided_in_this_method": true, "net_moment_μB_per_formula_unit": 0.0, "site_moments_μB": {"Fe": [3.45, -3.45], "S1": [0.15, -0.15], "S2": [0.16, -0.16]}, "list_of_orders": [{"order": "the ground state's order (spins opposed in all of the Fe–Fe pairs at 3.09 Å, all at 5.53 Å, none at 5.96 Å and all at 6.53 Å)", "energy_meV_per_magnetic_atom": -187}, {"order": "spins opposed in all of the Fe–Fe pairs at 3.09 Å, all at 5.53 Å, none at 5.96 Å and none at 6.53 Å", "energy_meV_per_magnetic_atom": -186}, {"order": "spins opposed in all of the Fe–Fe pairs at 3.09 Å, all at 5.53 Å, all at 5.96 Å and all at 6.53 Å", "energy_meV_per_magnetic_atom": -185}, {"order": "spins opposed in all of the Fe–Fe pairs at 3.09 Å, none at 5.53 Å, half at 5.96 Å and none at 6.53 Å", "energy_meV_per_magnetic_atom": -184}, {"order": "parallel spins", "energy_meV_per_magnetic_atom": 0}]}, "ground_state": {"method": "r²SCAN", "program": "dft", "energy_above_hull_meV_per_atom": 0}, "notes_on_the_results": {"notes": ["By their coarse meshes of k-points, the list's energies can be several meV off.", "Spins are opposed in all of the Fe–Fe pairs at 2.87 Å. The spins form alternating (101) layers, 2.3 Å apart.", "This is the lowest state found from 14 collinear starts. The list's distances and energies, per Fe, are from rougher runs with fewer k-points, on the structure relaxed from parallel spins. With the two compared states relaxed and with the full k-points, this state lies 229 meV per Fe below parallel spins. The list leaves out further states, from −183 up.", "Without a U, the gap in r²SCAN of a compound with moments on an open d shell can be several times too narrow."]}}